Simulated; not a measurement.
{"formula": "KHg(SCN)3", "space_group": "P2_1/m", "property": "effective masses", "method": {"name": "r²SCAN without spin–orbit coupling or phonons, as the bare bands' conductivity masses, averaged over each edge's carriers at 300 K", "program": "The DFT code and BoltzTraP2 26.3.1", "known_error": "In our tests against HSE06 with spin–orbit coupling, r²SCAN's mean masses were 8% off for the electrons of 12 semiconductors and 13% off for the holes of nine, which were mostly too light."}, "notes": ["A carrier's mass is the harmonic mean over directions.", "The distance to the next band is the least at one k-point, among the states within 0.1 eV of the edge.", "Coordinates of k are in the reciprocal axes of the conventional cell.", "The remaining notes are on the crystal's structure and ground state.", "The gap in r²SCAN is typically 20 to 30% too narrow, by our tests."], "structure": {"cell": {"a": 11.028, "b": 4.073, "c": 11.386, "beta": 115.49}, "sites": [["K", "2e", 0.2118, 0.25, 0.0957], ["Hg", "2e", 0.7753, 0.25, 0.3559], ["C", "2e", 0.4744, 0.25, 0.8559], ["C", "2e", 0.704, 0.25, 0.599], ["C", "2e", 0.9672, 0.25, 0.2146], ["N", "2e", 0.5874, 0.25, 0.8758], ["N", "2e", 0.7665, 0.25, 0.7118], ["N", "2e", 0.9405, 0.25, 0.1037], ["S", "2e", 0.0073, 0.25, 0.3726], ["S", "2e", 0.3145, 0.25, 0.829], ["S", "2e", 0.6063, 0.25, 0.4404]], "relaxed_in": "r²SCAN", "starting_structure": "a measured one from the Crystallography Open Database"}, "values": {"electron_mass_mₑ": 1.2, "electron_masses_by_direction_mₑ": {"along a": 0.64, "along b": 1.1, "normal to the ab plane": 12}, "electron_density_of_states_mass_mₑ": 1.5, "effective_density_of_conduction_states_at_300_K_per_cm3": 4.7e+19, "conduction_bottom_at": "zone-boundary point k = (0, 0, 0.5)", "distance_to_the_next_conduction_band_eV": 0.43, "hole_mass_mₑ": 2.9, "hole_masses_by_direction_mₑ": {"along b": 1.9, "at 11° from the normal to the ab plane": 2.9, "at 11° from a": 6.2}, "hole_density_of_states_mass_mₑ": 2.8, "effective_density_of_valence_states_at_300_K_per_cm3": 1.2e+20, "valence_top_at": "zone-boundary point k = (0.5, 0, −0.5)", "distance_to_the_next_valence_band_eV": 0.0}, "ground_state": {"method": "r²SCAN", "program": "dft", "energy_above_hull_meV_per_atom": 247, "magnetic_order": "none"}, "run_times": {"this_property": ["r²SCAN single point with band energies, 5 runs (22 atoms, 24 k-points): from 9 s (bands at 39 k-points) to 29 s (bands at 320 k-points) on 16 vCPUs (AMD EPYC), summing to 1.7 min.", "BoltzTraP2, band interpolation and Boltzmann transport (22 atoms, 9 bands, 426 irreducible k-points): 5 s on 4 vCPUs (AMD EPYC).", "Together these used 28 vCPU-minutes."]}}